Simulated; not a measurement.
{"formula": "CaU2O6", "space_group": "Immm", "property": "Bader charges", "method": {"name": "r²SCAN+U (U = 1 eV on uranium), with Bader's analysis of the density", "program": "our DFT code", "known_error": "In our tests on over 100 crystals, our DFT code's and VASP's mean charges of an element differed by 0.01 e in the median, and by about 0.3 e at most, in perchlorates, where our DFT code's match a calculation with all the electrons."}, "notes": ["A Bader charge is not an oxidation state: in a salt it's usually smaller, and in an alloy it also counts how the atoms share the space.", "Our own script averages the atoms' charges, and gives any maximum of the density on a bond between two like atoms of a non-metal or metalloid to those atoms.", "The values leave out spin–orbit coupling.", "The remaining notes are on the crystal's structure and ground state.", "The ground state's moments on uranium are the spins alone, without the orbital moments that spin–orbit coupling brings. The real moments on uranium, and their order, may be quite different, or they may vanish.", "In our tests on UO₂, CeO₂ and CeF₃, the gap in r²SCAN+U was about 1 to 3 eV too narrow (against the measured gaps in Chen and Kaltsoyannis, J. Phys. Chem. C 126, 11426, 2022; Lukens et al., Chemical Science, 2023; and Itoh et al., Journal of Luminescence, 2009).", "With spin–orbit coupling a gap in r²SCAN+U is usually too narrow, so it needn't be nearer the real one than the gap without.", "r²SCAN+U can choose the wrong magnetic order, or give one to a crystal that really has none."], "structure": {"cell": {"a": 4.022, "b": 5.338, "c": 10.8}, "sites": [["Ca", "2a", 0, 0, 0], ["U", "4i", 0, 0, 0.3325], ["O", "4h", 0, 0.2335, 0.5], ["O", "8l", 0, 0.2589, 0.1771]], "relaxed_in": "r²SCAN+U (U = 1 eV on uranium)", "starting_structure": "a calculated one, made by putting other elements into a structure from the Materials Project or the Crystallography Open Database and relaxing it with the learned potential PET-OMat"}, "values": {"mean_charges_e": {"Ca": 1.61, "U": 2.87, "O": -1.22}, "mean_basin_volumes_Å3": {"Ca": 11.0, "U": 14.8, "O": 12.6}}, "ground_state": {"method": "r²SCAN+U", "program": "our DFT code", "energy_above_hull_meV_per_atom": 1, "magnetic_order": "antiferromagnetic"}, "run_times": {"this_property": ["Our DFT code, r²SCAN+U single point with Bader charges (18 atoms, 216 k-points, spin-polarised): 2.0 min on 16 vCPUs (Intel Xeon)."]}}